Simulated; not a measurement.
{"formula": "Ba2La2MgTi3O12", "space_group": "R-3m", "property": "spin–orbit splittings at the band edges", "method": {"name": "r²SCAN with spin–orbit coupling", "program": "dft", "known_error": "In our tests on 11 semiconductors with no atom heavier than tellurium, r²SCAN's split-off energies were typically 5% under the measured ones (in Carrier and Wei, arXiv:cond-mat/0403409), while its gaps are usually too narrow, and its spin splittings have had only one test against measurement (Sakano et al., arXiv:1205.3005)."}, "notes": ["The bands, and so the gap, were made self-consistent with spin–orbit coupling, with no atom moved.", "The crystal has an inversion, which with time reversal keeps every level twofold, so no band's spins are split.", "The remaining notes are on the crystal's structure and ground state.", "The gap in r²SCAN is typically 20 to 30% too narrow, by our tests."], "caution": "Some of these results are doubtful; see the notes after them.", "structure": {"cell": {"a": 5.631, "c": 27.176}, "sites": [["Ba", "6c", 0, 0, 0.1244], ["La", "6c", 0, 0, 0.3739], ["Mg", "3a", 0, 0, 0], ["Ti", "3b", 0, 0, 0.5], ["Ti", "6c", 0, 0, 0.2526], ["O", "18h", 0.158, 0.842, 0.7068], ["O", "18h", 0.1618, 0.8382, 0.4565]], "relaxed_in": "r²SCAN", "starting_structure": "a calculated one from the Materials Project"}, "values": {"r²SCAN_gap_without_the_coupling_eV": 2.85, "r²SCAN_gap_with_the_coupling_eV": 2.84, "valence_top_at": "Γ", "conduction_bottom_at": "Γ", "valence_spin_splitting_meV": 0, "valence_spin_splitting_coefficient_α_eV_Å": 0, "conduction_spin_splitting_meV": 0, "conduction_spin_splitting_coefficient_α_eV_Å": 0}, "ground_state": {"method": "r²SCAN", "program": "dft", "energy_above_hull_meV_per_atom": 23, "magnetic_order": "none"}, "notes_on_the_results": {"notes": ["Without the coupling, the conduction edge at Γ has three levels within 5.4 meV. With it, the second pair of levels there lies 9.3 meV higher than the first, and the third 33 meV higher. The closest fit to one threefold level has a split-off energy of 28 meV, with the reverse of the coupling's sign in p orbitals. That doesn't count as a value, since they may be unrelated f levels of La.", "Without the coupling, the valence edge isn't a threefold level that lies clear of the other bands, so it gets no split-off energy.", "The remaining notes are on the crystal's structure and ground state.", "Another structure of this formula, one from the Materials Project in space group P-1, lies 14 meV per atom below the crystal."]}, "run_times": {"this_property": ["r²SCAN+SOC single point with band energies (20 atoms, 32 k-points, with a search for the band edges over many further k-points): 12 s on 16 vCPUs (AMD EPYC)."]}}